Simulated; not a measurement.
{"formula": "Mg3HgS4", "space_group": "P-43m", "property": "point defect", "of": {"defect": "Tm on Hg's site"}, "method": {"name": "r²SCAN supercell at one k-point, searched from several starting structures in PBEsol, corrected for its size, and set against HSE06's band edges, with the 4f electrons of Tm held in the core, as many as Tm³⁺ has", "program": "VASP 6.6.1, with our DFT code for the band edges and the permittivity, and pydefect 0.10.1 for the correction", "known_error": "This sort of defect wasn't checked systematically, but donors' levels deeper than 0.1 eV were 0.4 eV from measured ones on average, and anion vacancies' 0.6 eV; any level at which the 4f shell of Tm gains or loses an electron is missing, and so is any charge that needs one; formation energies were 0.5 eV off for Schottky and Frenkel pairs, nearly all in halides, and a like calculation of neutral oxygen vacancies was 0.8 eV off."}, "notes": ["Charges from +1 to −1 were calculated, in a supercell of 48 atoms whose images lie 9.9 Å apart. There, at one mean-value k-point, away from Γ, VASP relaxed ten defect structures with PBEsol, and then, with r²SCAN, the best at each charge that the defect held. A relaxation stops, often at its first step in the second functional, once it is predicted to gain under 4 meV more in the first or 8 meV in the second, and that gain is counted. One that runs out of steps may have up to 50 meV left. The size correction (after Kumagai and Oba) uses a static permittivity of 8.5.", "The band edges are HSE06's, by our DFT code, 3.0 eV apart. Aligned by the mean electrostatic potential, HSE06's valence-band top lies 0.41 eV below r²SCAN's, and its conduction-band bottom 0.17 eV above r²SCAN's, whose gap is 2.40 eV with the supercell's settings. These values leave out spin–orbit coupling, which narrows the ground state's gap by 0.02 eV. Unless it is said below, a deep level stays put while those edges move, so its depth changes by that edge's shift.", "Only the nearest neighbours are listed, so longer bonds may be left out.", "The remaining notes are on the crystal's structure and ground state.", "The gap in r²SCAN is typically 20 to 30% too narrow, by our tests."], "caution": "Some of these results are doubtful; see the notes after them.", "values": {"stable_charges": null, "transition_levels": null, "formation_energy_with_fermi_level_at_valence_band_top_eV": null, "formation_energy_with_fermi_level_in_mid_gap_eV": null}, "structure": {"cell": {"a": 5.724}, "sites": [["Mg", "3c", 0, 0.5, 0.5], ["Hg", "1a", 0, 0, 0], ["S", "4e", 0.2587, 0.2587, 0.2587]], "relaxed_in": "r²SCAN", "starting_structure": "a calculated one, made by putting other elements into a structure from the Materials Project or the Crystallography Open Database and relaxing it with the learned potential PET-OMat"}, "ground_state": {"method": "r²SCAN", "program": "our DFT code", "energy_above_hull_meV_per_atom": 34, "magnetic_order": "none"}, "notes_on_the_results": {"notes": ["The defect's levels aren't settled, since at a charge of −1 the whole cell rearranged. Started from the same rearrangement, the perfect supercell gains nothing that matters in PBEsol, so the rearrangement is the defect's own, and reaches too far for this cell.", "The study goes on without counting those runs of the defect, so none of the numbers below is settled. As the Fermi level rises through the gap, the defect's charge goes from +1 to 0. (+1/0) is shallow: no deeper state of its electron was found, and a hydrogen-like model with a calculated band mass of 0.24 free-electron masses binds it by roughly 0.045 eV.", "At a charge of +1, it has 4 S at 2.57 Å, where Hg had 4 S at 2.57 Å.", "Formation energy, not settled: 0.79 eV with the Fermi level in mid-gap (−0.70 eV at the valence-band top and 2.23 eV at the conduction-band bottom), under the conditions of growth that favour the defect most, with chemical potentials, counted from the elements at 0 K, of −5.33 eV for Tm and 0.00 eV for Hg, in equilibrium with elemental Hg, solid HgS from the Materials Project, solid MgS from the Materials Project and solid Tm₂MgS₄ from the Materials Project. Where the energy is below zero, the defect would form until it had moved the Fermi level. These energies put the crystal 34 meV per atom above its competing phases of other formulas, so it is taken as level with them, which narrows the chemical potentials' range or fixes them.", "At a charge of −1 at least one starting structure didn't settle, or rearranged the whole cell, and is left out. The 4f electrons of Tm are held in the core, so any band edge, level or trapping that they would bring is left out.", "These further numbers aren't settled. Another state at a charge of −1 isn't counted, since the whole cell rearranged. If it is counted, then by r²SCAN's own states, at +1 and −1, the uncounted state at a charge of −1 misses being stable by 0.47 eV.", "Another form of this crystal is 4 meV per atom lower, so this one may be unstable to a distortion that this supercell can't hold."]}, "run_times": {"this_property": ["Our DFT code, r²SCAN single point (8 atoms, 54 k-points): 3 s on 4 vCPUs (AMD EPYC 9R45).", "Our DFT code, HSE06 single point with band energies (8 atoms, 54 k-points, bands at 2 k-points): 20 s on 16 vCPUs (AMD EPYC).", "Our DFT code, r²SCAN single point with band energies (8 atoms, 5×5×5 k-mesh, bands at 4 k-points): 5 s on 4 vCPUs (Intel Xeon 6975P-C).", "Our DFT code, r²SCAN DFPT Γ-point phonons, permittivity and Born charges with their ground state (8 atoms, 5×5×5 k-mesh, further k-points of its own for the field's response): 23 s on 16 vCPUs (AMD EPYC).", "pydefect, finite-size charge corrections, 16 runs: 2 to 3 s each on 4 vCPUs, summing to 33 s.", "Its runs, timed or not, include those on the perfect crystal, and any on an element, but not those behind its hull of competing phases."]}}